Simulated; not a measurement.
{"formula": "Sr5ZrTi4O15", "space_group": "R-3m", "property": "spin–orbit splittings at the band edges", "method": {"name": "r²SCAN with spin–orbit coupling", "program": "dft", "known_error": "In our tests on 11 semiconductors with no atom heavier than tellurium, r²SCAN's split-off energies were typically 5% under the measured ones (in Carrier and Wei, arXiv:cond-mat/0403409), while its gaps are usually too narrow, and its spin splittings have had only one test against measurement (Sakano et al., arXiv:1205.3005)."}, "notes": ["The bands, and so the gap, were made self-consistent with spin–orbit coupling, with no atom moved.", "The crystal has an inversion, which with time reversal keeps every level twofold, so no band's spins are split.", "Coordinates of k are in the reciprocal axes of the conventional cell.", "The remaining notes are on the crystal's structure and ground state.", "The gap in r²SCAN is typically 20 to 30% too narrow, by our tests."], "caution": "The crystal's structure or ground state is in some doubt; see the notes after the results.", "structure": {"cell": {"a": 5.588, "c": 34.314}, "sites": [["Sr", "3a", 0, 0, 0], ["Sr", "6c", 0, 0, 0.2027], ["Sr", "6c", 0, 0, 0.3979], ["Zr", "3b", 0, 0, 0.5], ["Ti", "6c", 0, 0, 0.0983], ["Ti", "6c", 0, 0, 0.3004], ["O", "9e", 0.5, 0, 0], ["O", "18h", 0.1617, 0.8383, 0.1312], ["O", "18h", 0.1658, 0.8342, 0.7321]], "relaxed_in": "r²SCAN", "starting_structure": "a calculated one from the Materials Project"}, "values": {"r²SCAN_gap_without_the_coupling_eV": 2.44, "r²SCAN_gap_with_the_coupling_eV": 2.43, "valence_top_at": "zone-boundary point k = (0, 0, 1.5)", "conduction_bottom_at": "Γ", "valence_spin_splitting_meV": 0, "valence_spin_splitting_coefficient_α_eV_Å": 0, "conduction_spin_splitting_meV": 0, "conduction_spin_splitting_coefficient_α_eV_Å": 0}, "measured": ["Measured on SrTi0.8Zr0.2O3 (alloy, Pm-3m): band gap 3.19 eV (nanostructure, UV-visible absorption onset)."], "ground_state": {"method": "r²SCAN", "program": "dft", "energy_above_hull_meV_per_atom": 15, "magnetic_order": "none"}, "notes_on_the_results": {"notes": ["Without the coupling, the valence edge at the zone-boundary point k = (0, 0, 1.5) has three levels within 16 meV. With it, the second pair of levels there lies 13 meV lower than the first, and the third 28 meV lower. The closest fit to one threefold level has a split-off energy of 18 meV. That doesn't count as a value, since unrelated levels can fit so small an energy by chance.", "Without the coupling, the conduction edge at Γ has three levels within 16 meV. With it, the second pair of levels there lies 12 meV higher than the first, and the third 41 meV higher. The closest fit to one threefold level has a split-off energy of 32 meV, with the reverse of the coupling's sign in p orbitals. That doesn't count as a value, since unrelated levels can fit so small an energy by chance.", "The remaining notes are on the crystal's structure and ground state.", "Only estimates put some other structures of this formula higher, so one may still be lower. They rest partly on a stored DFT result in the DFT code's r²SCAN+rVV10, shifted by a fit to the scale of the DFT code's r²SCAN, and partly on a structure that a learned potential relaxed, and DFT didn't."]}, "run_times": {"this_property": ["r²SCAN+SOC single point with band energies (25 atoms, 32 k-points, with a search for the band edges over many further k-points): 22 s on 16 vCPUs (AMD EPYC)."]}}